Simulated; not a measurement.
{"formula": "RbK2BiBr6", "space_group": "R3", "property": "spin–orbit splittings at the band edges", "method": {"name": "r²SCAN with spin–orbit coupling", "program": "dft", "known_error": "In our tests on 11 semiconductors with no atom heavier than tellurium, r²SCAN's split-off energies were typically 5% under the measured ones (in Carrier and Wei, arXiv:cond-mat/0403409), while its gaps are usually too narrow, and its spin splittings have had only one test against measurement (Sakano et al., arXiv:1205.3005)."}, "notes": ["The bands, and so the gap, were made self-consistent with spin–orbit coupling, with no atom moved.", "Coordinates of k are in the reciprocal axes of the conventional cell.", "The remaining notes are on the crystal's structure and ground state.", "Without spin–orbit coupling, the gap in r²SCAN+rVV10 of a compound of Pb, Bi or Po can be far wider than the real one, as it is in PbTe and Bi₂Te₃.", "With spin–orbit coupling a gap in r²SCAN+rVV10 is usually too narrow, so it needn't be nearer the real one than the gap without."], "values": {"r²SCAN_gap_without_the_coupling_eV": 4.12, "r²SCAN_gap_with_the_coupling_eV": 2.97, "valence_top_at": "near k = (0, 0.08, 1.42)", "conduction_bottom_at": "near k = (0.42, −0.08, 0.25)", "valence_spin_splitting_meV": 17, "valence_spin_splitting_coefficient_α_eV_Å": 0.12, "conduction_split_off_energy_eV": 1.69, "conduction_spin_splitting_meV": 42, "conduction_spin_splitting_coefficient_α_eV_Å": 0.19}, "structure": {"cell": {"a": 8.125, "c": 20.581}, "sites": [["Rb", "3a", 0, 0, 0], ["K", "3a", 0, 0, 0.2054], ["K", "3a", 0, 0, 0.7219], ["Bi", "3a", 0, 0, 0.5142], ["Br", "9b", 0.052, 0.3478, 0.1065], ["Br", "9b", 0.0616, 0.6725, 0.2676]], "relaxed_in": "r²SCAN+rVV10", "starting_structure": "a calculated one from the Alexandria database"}, "ground_state": {"method": "r²SCAN+rVV10", "program": "dft", "energy_above_hull_meV_per_atom": 45, "magnetic_order": "none"}, "notes_on_the_results": {"notes": ["Without the coupling, the conduction edge at the zone-boundary point k = (0.5, 0, 0.5) has three levels within 285 meV. With it, the second pair of levels there lies 1.61 eV higher than the first, and the third 1.79 eV higher. That fits one threefold level which the crystal field has split, with a split-off energy of 1.69 eV, though the levels' orbitals weren't examined.", "Without the coupling, the valence edge isn't a threefold level that lies clear of the other bands, so it gets no split-off energy.", "Spins at the valence edge: the band's two branches lie 17 meV apart. The edge lies 0.079 Å⁻¹ from the zone-boundary point k = (0, 0, 1.5), where time reversal makes them meet, and 4.0 meV higher than the band there. Near that point they part by 2αk, with a linear coefficient α of 0.12 eV Å across [0 0 1] and 0.08 along it. The spins mix Rashba's pattern with a radial one. Their component along any one axis makes up at most 42% of their squared length, with each direction of k weighted by its splitting squared. Rashba's pattern makes up 72% of the spins' squared length, with the same weights.", "Spins at the conduction edge: the band's two branches lie 42 meV apart. The edge lies 0.150 Å⁻¹ from the zone-boundary point k = (0.5, 0, 0.5), where time reversal makes them meet, and 15 meV lower than the band there. Near that point they part by 2αk, with a linear coefficient α of 0.19 eV Å roughly along [1 3 1], 0.08 roughly along [1 0 0], and next to nothing at right angles to both. The spins keep mostly to one axis, roughly along [1 −3 −2]. Their component along it makes up 92% of their squared length, with each direction of k weighted by its splitting squared. The points that are equivalent to it, or nearly, have other axes, and over them all the share is 58%. Rashba's pattern makes up 16% of the spins' squared length, with the same weights."]}, "run_times": {"this_property": ["r²SCAN single point, 2 runs (10 atoms): 10 s (3×3×3 k-mesh) and 19 s (100 k-points) on 4 vCPUs (Intel Xeon).", "r²SCAN single point with band energies, 2 runs (10 atoms, 3×3×3 k-mesh): 27 s (bands at 35 k-points) and 30 s (bands at 44 k-points) on 4 vCPUs (Intel Xeon).", "r²SCAN+SOC single point with band energies (10 atoms, 3×3×3 k-mesh, with a search for the band edges over many further k-points): 28 s on 16 vCPUs (Intel Xeon).", "Together these used 13 vCPU-minutes."]}}